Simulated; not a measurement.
{"formula": "SrMg3TiN4", "space_group": "I4_1/a", "property": "point defect", "of": {"defect": "Sr on Mg's site", "site": ["Mg", "16f", 0.0237, 0.4078, 0.0626]}, "method": {"name": "HSE06 supercell at one k-point, with the atoms held where r²SCAN left them after a search in PBEsol, and corrected for its size", "program": "VASP 6.6.1, with our DFT code for the band gap and the permittivities, and pydefect 0.10.1 for the correction", "known_error": "This sort of defect wasn't checked systematically, but donors' levels deeper than 0.1 eV were 0.3 eV from measured ones on average, and anion vacancies' 0.5 eV; it binds localised holes less deeply than our study in r²SCAN, by up to 2 eV in the widest gaps."}, "notes": ["An electron that might trap itself beside it wasn't sought.", "The remaining notes are on the crystal's structure and ground state.", "The gap in r²SCAN is typically 20 to 30% too narrow, by our tests."], "caution": "Some of these results are doubtful; see the notes after them.", "values": {"stable_charges": null, "transition_levels": null}, "structure": {"origin_choice": 2, "cell": {"a": 11.845, "c": 13.731}, "sites": [["Sr", "16f", 0.2446, 0.0042, 0.3155], ["Mg", "16f", 0.0158, 0.4021, 0.8177], ["Mg", "16f", 0.023, 0.4083, 0.5596], ["Mg", "16f", 0.0237, 0.4078, 0.0626], ["Ti", "16f", 0.0273, 0.4205, 0.31], ["N", "16f", 0.0631, 0.0862, 0.4276], ["N", "16f", 0.0657, 0.0787, 0.1943], ["N", "16f", 0.0758, 0.0759, 0.6864], ["N", "16f", 0.0848, 0.0837, 0.9422]], "relaxed_in": "r²SCAN", "starting_structure": "a guess, made by putting other elements into another crystal's structure, and relaxing or resizing it with learned potentials"}, "ground_state": {"method": "r²SCAN", "program": "our DFT code", "energy_above_hull_meV_per_atom": 0, "magnetic_order": "none"}, "notes_on_the_results": {"notes": ["Charges from +2 to −2 were calculated, in a supercell of 72 atoms whose images lie 10.8 Å apart. There, at one mean-value k-point, away from Γ, VASP relaxed 18 defect structures with PBEsol, and then, with r²SCAN, the best at each charge that the defect held. A relaxation stops, often at its first step in the second functional, once it is predicted to gain under 4 meV more in the first or 8 meV in the second, and that gain is counted. One that runs out of steps may have up to 50 meV left. The size correction (after Kumagai and Oba) uses a static permittivity of 15 to 22 by axis. Of three sites it is on the one that is lowest at a charge of 0, by 0.05 and 0.19 eV in PBEsol. Its other charges were started only there, and on another site its levels may differ.", "VASP then ran HSE06 on five of the defect's structures and on the perfect cell, with the atoms held. Those are the states that were stable in r²SCAN or might become so, and the hybrid hasn't tested any other charge. The valence-band top is the perfect cell's highest level, moved by r²SCAN's step from its k-point to the true top, and the gap of 3.6 eV is HSE06's by our DFT code.", "Its levels in HSE06 aren't settled, since the study in r²SCAN, with self-interaction taken out, traps a hole on it, and the hybrid binds it less than that study does, and by under 0.6 eV if at all, on a structure from that study.", "Counting from the valence-band top, the study from r²SCAN's energies, in the same gap, has (+1/0) at 0.39 eV; (0/−1) at 3.43 eV. That study's energy at a charge of +1 isn't plain r²SCAN's, whose self-interaction tends to spread a carrier. The trapped hole's energy is taken from its orbital, as calculated in the same structure without that carrier.", "These further numbers aren't settled. By HSE06's own states, at +1, 0, −1 and −2, (+1/0) lies 0.19 eV above the valence-band top, (0/−1) lies 0.13 eV below the conduction-band bottom and (−1/−2) lies 0.01 eV below the conduction-band bottom. The energy of so spread a hole depends on the cell. At its one k-point, the perfect crystal's highest filled level lies 0.14 eV below the valence-band top, and the hole gains up to 0.14 eV by exchange with itself."]}, "run_times": {"this_property": ["Our DFT code, r²SCAN single point (72 atoms, 16 k-points): 14 s on 16 vCPUs (Intel Xeon).", "Our DFT code, HSE06 single point with band energies (72 atoms, 2×2×2 k-mesh, bands at 2 k-points): 4.5 min on 32 vCPUs (Intel Xeon).", "Our DFT code, r²SCAN single point with band energies (72 atoms, 3×3×3 k-mesh, bands at 4 k-points): 13 s on 16 vCPUs (AMD EPYC).", "Our DFT code, r²SCAN DFPT Γ-point phonons, permittivity and Born charges with their ground state (72 atoms, 16 k-points, further k-points of its own for the field's response): 10 min on 16 vCPUs (Intel Xeon).", "pydefect, finite-size charge corrections, 25 runs: 2 to 3 s each on 4 vCPUs, summing to 54 s.", "Its runs, timed or not, include those on the perfect crystal, and the semilocal search for the defect's structures."]}}